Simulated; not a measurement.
{"formula": "BaZnSe2", "space_group": "Pnma", "property": "refractive index and optical absorption", "method": {"name": "r²SCAN+rVV10 by independent particles, moved to HSE06's gap, without excitons, local fields, phonons or spin–orbit coupling", "program": "dft", "known_error": "In our tests on 54 crystals with direct gaps over 1.2 eV, it missed the refractive index measured below the gap by 3% on average, while Abbe numbers were about a quarter too high, and absorption near the edge was often only half the measured."}, "notes": ["The onsets share the error of HSE06's gap. In our tests on 150 semiconductors to which it gave 1 to 4 eV, HSE06 missed the measured gap by 0.3 eV on average, and was up to about 1 eV too narrow in ionic ones.", "The remaining notes are on the crystal's structure and ground state.", "The gap in r²SCAN+rVV10 is typically 20 to 30% too narrow, by our tests."], "structure": {"cell": {"a": 7.191, "b": 4.206, "c": 15.316}, "sites": [["Ba", "4c", 0.0472, 0.25, 0.1557], ["Zn", "4c", 0.3903, 0.25, 0.9366], ["Se", "4c", 0.2246, 0.25, 0.5193], ["Se", "4c", 0.272, 0.25, 0.7935]], "relaxed_in": "r²SCAN+rVV10", "starting_structure": "a calculated one from the Alexandria database"}, "values": {"refractive_index_at_long_wavelengths": 2.33, "electronic_permittivity": 5.44, "refractive_index_at_589_nm": 2.47, "refractive_index_at_589_nm_by_polarisation": {"along a": 2.46, "along b": 2.5, "along c": 2.44}, "birefringence_at_long_wavelengths": 0.039, "birefringence_at_589_nm": 0.052, "abbe_number": 13, "onset_of_direct_absorption_at_1_per_μm_eV": 3.13, "onset_above_band_gap_eV": 0.36, "onset_of_direct_absorption_at_10_per_μm_eV": 3.75, "direct_absorption_at_589_nm_per_μm": 0, "efficiency_of_an_ideal_solar_cell_0.5_μm_thick_by_direct_absorption_percent": 3.7}, "ground_state": {"method": "r²SCAN+rVV10", "program": "dft", "energy_above_hull_meV_per_atom": 67, "magnetic_order": "none"}, "notes_on_the_results": {"notes": ["Every transition is moved up by 0.54 eV, which makes the least direct gap 2.77 eV, as in HSE06. That is also its band gap.", "The transition across r²SCAN+rVV10's least direct gap, at Γ, is forbidden or nearly so: its Kane energy 2|p|²/m is under 0.01 eV. The first transition at that point whose mean Kane energy is 1 eV or more lies 0.37 eV higher.", "Direct absorption that is under 1 per μm, but can still matter in a thick piece, begins at the least direct gap of 2.77 eV.", "Some polarisation reaches 1 per μm at 3.04 eV, and at 3.40 eV all of them do, a spread of 0.36 eV. By axis, it is first reached at 3.04 eV along a, 3.13 eV along b and 3.40 eV along c.", "Up to 10 eV, the mean ε₂, smoothed by 0.1 eV, has a peak of 9.4 at 6.3 eV.", "Sunlight (AM1.5G) offers 3.4 mA/cm² above the band gap of 2.77 eV, of which a film 500 nm thick on a mirror, with no reflection at its front, absorbs 1.7. With only the radiative loss of a perfect absorber with that gap, a film's efficiency would be 3.7%.", "Spin–orbit coupling, which is left out, narrows the band gap by 0.09 eV, and may move the onsets by as much. The Abbe number would be lower, with the edge so near to blue light."]}, "run_times": {"this_property": ["HSE06 single point with band energies, 2 runs (16 atoms, 24 k-points): 22 s (bands at 1 k-point) and 27 s (bands at 4 k-points) on 32 vCPUs (AMD EPYC).", "r²SCAN+rVV10 single point with independent-particle optics (16 atoms, 48 k-points, 24-point k-mesh for the optics, 210 bands, k·p interpolation between the k-points): 90 s on 4 vCPUs (AMD EPYC).", "r²SCAN+rVV10 single point with independent-particle optics (16 atoms, 48 k-points, 1 k-point for the optics, 50 empty bands): 46 s on 4 vCPUs (AMD EPYC).", "Together these used 35 vCPU-minutes."]}}